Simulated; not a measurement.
{"formula": "ScZr2Co3", "space_group": "P-3m1", "property": "electric field gradients and quadrupole couplings", "method": {"name": "r²SCAN", "program": "dft", "known_error": "In our tests on 74 crystals, none a known magnet or with a U, 83 quadrupole couplings lay typically 10% from the measured ones, but small ones can be far off, and in four salts with nearly degenerate d orbitals Fe's Mössbauer splittings were mostly 1.6 to 3 times too large."}, "notes": ["The gradients are for atoms at rest. Vzz is the tensor's principal value of largest size. A coupling is the size of eQVzz/h, for the isotope's tabulated quadrupole moment Q (Stone, IAEA, INDC(NDS)-0833, 2021). A site's number counts its element's sites in the structure's order.", "The gradients are those of the magnetic state, whose order, uneven filling of the orbitals or slight distortion can give a site a gradient or an asymmetry that the structure's symmetry forbids. Where it makes a site's atoms differ, the largest is given. An NQR line leaves out the hyperfine field of that order, which would split it.", "The remaining notes are on the crystal's structure and ground state.", "r²SCAN can give a metal moments that are too large, or that the real one lacks, and can choose the wrong order."], "caution": "Some of these results are doubtful; see the notes after them.", "structure": {"cell": {"a": 4.508, "c": 11.044}, "sites": [["Sc", "2d", "1/3", "2/3", 0.1648], ["Zr", "1a", 0, 0, 0], ["Zr", "1b", 0, 0, 0.5], ["Zr", "2d", "1/3", "2/3", 0.6714], ["Co", "2c", 0, 0, 0.2518], ["Co", "2d", "1/3", "2/3", 0.419], ["Co", "2d", "1/3", "2/3", 0.9174]], "relaxed_in": "r²SCAN", "starting_structure": "a calculated one from the Alexandria database"}, "values": {"sites": {"Sc": {"Vzz_1e21_V_per_m2": 0.08, "asymmetry": 0.0, "Vzz_axis": "along c (towards a neighbouring Co)", "isotope": "45Sc", "quadrupole_coupling_size_MHz": 0.42, "highest_NQR_line_MHz": 0.09}, "Zr1": {"Vzz_1e21_V_per_m2": 0.68, "asymmetry": 0.0, "isotope": "91Zr", "quadrupole_coupling_size_MHz": 2.9, "highest_NQR_line_MHz": 0.87}, "Zr2": {"Vzz_1e21_V_per_m2": -0.42, "asymmetry": 0.0, "isotope": "91Zr", "quadrupole_coupling_size_MHz": 1.77, "highest_NQR_line_MHz": 0.532}, "Zr3": {"Vzz_1e21_V_per_m2": -0.36, "asymmetry": 0.0, "isotope": "91Zr", "quadrupole_coupling_size_MHz": 1.52, "highest_NQR_line_MHz": 0.457}, "Co1": {"Vzz_1e21_V_per_m2": 0.11, "asymmetry": 0.0, "isotope": "59Co", "quadrupole_coupling_size_MHz": 1.15, "highest_NQR_line_MHz": 0.247}, "Co2": {"Vzz_1e21_V_per_m2": -0.46, "asymmetry": 0.0, "isotope": "59Co", "quadrupole_coupling_size_MHz": 4.72, "highest_NQR_line_MHz": 1.01}, "Co3": {"Vzz_1e21_V_per_m2": 0.43, "asymmetry": 0.0, "isotope": "59Co", "quadrupole_coupling_size_MHz": 4.35, "highest_NQR_line_MHz": 0.931}}}, "ground_state": {"method": "r²SCAN", "program": "dft", "energy_above_hull_meV_per_atom": 0, "magnetic_order": "ferromagnetic"}, "notes_on_the_results": {"notes": ["At Sc, a coarser mesh of k-points changes the gradient by 10%.", "At Zr1, Zr2, Zr3, Co1, Co2 and Co3, a coarser mesh of k-points may change the gradient by up to a quarter, or by 0.04 × 10²¹ V/m² where it is small."]}, "run_times": {"this_property": ["r²SCAN single point with electric field gradients, 2 runs (12 atoms, spin-polarised): 42 s (605 k-points) and 51 s (1,125 k-points) on 16 vCPUs (AMD EPYC)."]}}